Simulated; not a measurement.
{"formula": "LaMg9Pt2", "space_group": "I4_1/amd", "property": "relaxed structure and formation energy", "method": {"name": "r²SCAN", "program": "our DFT code", "known_error": "On alloys and other crystals with few anions or none in our tests, it missed measured formation enthalpies by 0.05 eV per atom and volumes by 1.5% on average. Its competing phases and elements may have used any of our builds. Put on one zero, their energies agreed within 0.13 meV per atom in nine of ten, but about one magnetic run in fifty ended in another state."}, "notes": ["A learned potential took the relaxation's first steps, and DFT finished it. No distortion of lower symmetry was looked for, except any that an order of spins or orbitals brings, so the crystal may be unstable against one.", "The values with spin–orbit coupling rest on a further run, with no atom moved. All the others leave it out. In our tests on six compounds, our DFT code and VASP differed by 0.01 eV per atom on average in the coupling's effect on the formation energy.", "The hull is built from a list of measured and predicted phases of these elements, in the same method. Most of those were relaxed by a learned potential and then loosely by DFT, which in a few left the potential's cell as it was.", "In our tests the cohesive energies of 22 transition metals missed by 0.4 eV per atom on average, and a compound carries its elements' errors in proportion.", "The states at the Fermi level are averaged over about 0.1 eV.", "A label such as Mg1 counts that element's sites, in the structure's order.", "The formation energy is relative to double hcp La, hcp Mg and fcc Pt.", "Our list of phases has no other structure of this formula, so none was compared."], "structure": {"origin_choice": 2, "cell": {"a": 11.637, "c": 7.535}, "sites": [["La", "4a", 0, 0.75, 0.125], ["Mg", "4b", 0, 0.25, 0.375], ["Mg", "32i", 0.1225, 0.0521, 0.1935], ["Pt", "8d", 0, 0, 0.5]], "relaxed_in": "r²SCAN", "before_relaxation": {"source": "a calculated one from the Alexandria database", "space_group": "I4_1/amd", "origin_choice": 2, "cell": {"a": 11.677, "c": 7.56}, "sites": [["La", "4a", 0, 0.75, 0.125], ["Mg", "4b", 0, 0.25, 0.375], ["Mg", "32i", 0.1221, 0.0519, 0.1916], ["Pt", "8d", 0, 0, 0.5]]}}, "values": {"formation_energy_eV_per_atom": -0.425, "energy_above_hull_meV_per_atom": 44, "cohesive_energy_eV_per_atom": 2.98, "band_gap_eV": 0.0, "states_at_fermi_level_per_eV_per_atom": 0.58, "unenhanced_sommerfeld_coefficient_mJ_per_K2_per_mol_of_atoms": 1.37, "density_g_per_cm3": 4.87, "volume_Å3_per_atom": 21.26, "magnetic_order": "none", "formation_energy_with_spin_orbit_eV_per_atom": -0.415, "band_gap_with_spin_orbit_eV": 0.0, "states_at_fermi_level_with_spin_orbit_per_eV_per_atom": 0.59, "dimensions_of_bonding": 3, "is_polar": false, "nearest_neighbours_Å": {"Mg–Pt": 2.77, "Mg–Mg": 2.85, "La–Mg": 3.62}, "neighbours": {"La": "18 Mg (8 at 3.62, 2 at 3.77 and 8 at 3.83 Å) and 4 Pt at 4.06 Å", "Mg1": "8 Mg at 3.03 Å, 4 Pt at 3.06 Å and 2 La at 3.77 Å", "Mg2": "2 Pt at 2.77 and 2.78 Å, 8 Mg at 2.85 to 3.16 Å and 2 La at 3.62 and 3.83 Å", "Pt": "10 Mg (4 at 2.77, 4 at 2.78 and 2 at 3.06 Å) and 2 La at 4.06 Å"}, "lowest_mixture_of_other_formulas": [{"formula": "Mg3Pt", "space_group": "P6_3cm", "share_of_atoms": 0.474, "formation_energy_eV_per_atom": -0.62, "structure_is_from": "the Materials Project"}, {"formula": "La2Mg17", "space_group": "P6_3/mmc", "share_of_atoms": 0.333, "formation_energy_eV_per_atom": -0.093, "structure_is_from": "the Materials Project"}, {"formula": "LaMg2Pt", "space_group": "Cmcm", "share_of_atoms": 0.193, "formation_energy_eV_per_atom": -0.753, "structure_is_by_analogy": true}], "energy_above_that_mixture_meV_per_atom": 44}, "notes_on_the_results": {"notes": ["No moments survive from a start with parallel spins."]}, "run_times": {"relaxation_and_ground_state": ["The learned potential PET-MAD, first guess at the structure, which DFT may not use (24 atoms): 14 s on 4 vCPUs (AMD EPYC).", "Our DFT code, r²SCAN single point, 2 runs (24 atoms): 19 s (3×3×3 k-mesh, spin-polarised) and 26 s (81 k-points, light settings) on 4 vCPUs.", "Our DFT code, r²SCAN single point, 2 runs (24 atoms): 17 s (180 k-points) and 23 s (81 k-points, spin-polarised, light settings) on 16 vCPUs (Intel Xeon).", "Our DFT code, r²SCAN relaxation (24 atoms, 96 k-points, 4 steps): 26 s on 16 vCPUs (Intel Xeon).", "Our DFT code, r²SCAN single point with band energies (24 atoms, 96 k-points, bands at 51 k-points): 28 s on 16 vCPUs (Intel Xeon).", "Our DFT code, r²SCAN single point with density of states (24 atoms, 45 k-points, 360-point k-mesh for the density of states): 27 s on 16 vCPUs (Intel Xeon).", "Our DFT code, r²SCAN+SOC single point with density of states (24 atoms, 45 k-points, 360-point k-mesh for the density of states): 71 s on 16 vCPUs (Intel Xeon).", "Together these used 55 vCPU-minutes."]}}